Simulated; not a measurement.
{"formula": "Pd5Pt6Sb", "space_group": "Immm", "property": "Mössbauer parameters", "of": {"nucleus": "121Sb"}, "method": {"name": "r²SCAN", "program": "dft", "known_error": "In our tests its isomer shifts missed 16 measured ones by 0.5 mm/s on average, and its quadrupole couplings missed 83 measured ones of various elements, three of them Sb's, by 10% in the median."}, "notes": ["The parameters are for atoms at rest. Velocities are for the γ ray of 37.13 keV. The coupling is eQVzz, for the ground level's tabulated quadrupole moment Q of −543 mb (Stone, IAEA, INDC(NDS)-0833, 2021).", "The isomer shift is against InSb, from the density at the nucleus by a straight line that is fitted to the measured shifts of 16 sites. In our tests that line put InSb itself at +0.47 mm/s, and not at zero. How well it ranks similar crystals hasn't been tested.", "Spin–orbit coupling is left out, which can move the gradients at and beside Pt and Sb. In our tests it moved some heavy elements' by next to nothing, and Bi's in Bi₂Se₃ by over half."], "structure": {"cell": {"a": 3.982, "b": 7.982, "c": 11.681}, "sites": [["Pd", "2a", 0, 0, 0], ["Pd", "4i", 0, 0, 0.3339], ["Pd", "4j", 0.5, 0, 0.1668], ["Pt", "4h", 0, 0.2546, 0.5], ["Pt", "8l", 0, 0.2498, 0.1674], ["Sb", "2d", 0.5, 0, 0.5]], "relaxed_in": "r²SCAN", "starting_structure": "a calculated one from the Alexandria database"}, "values": {"sites": {"Sb": {"isomer_shift_mm_per_s": 2.15, "quadrupole_coupling_mm_per_s": 1.04, "Vzz_1e21_V_per_m2": -2.36, "asymmetry": 0.13, "Vzz_axis": "along c"}}}, "ground_state": {"method": "r²SCAN", "program": "dft", "energy_above_hull_meV_per_atom": 41, "magnetic_order": "none"}, "notes_on_the_results": {"notes": ["By Löwdin's projections, Sb's valence shell holds 1.55 s and 3.11 p electrons, of which the p orbital along the axis of Vzz holds 1.04 electrons, and the two across it 1.04 each on average. These counts move charge from anions to cations, so they compare only between sites with like neighbours, and to about 0.03 electron. In our tests an imbalance of under 0.2 electron followed the gradient poorly. In a few test crystals an s electron was worth about −19 mm/s of shift, and a p electron +1."]}, "run_times": {"this_property": ["r²SCAN single point with electric field gradients, 2 runs (12 atoms): 9 s (540 k-points) and 17 s (1,080 k-points) on 16 vCPUs (AMD EPYC).", "r²SCAN single point (12 atoms, 540 k-points): 17 s on 16 vCPUs (AMD EPYC).", "Together these used 11 vCPU-minutes."]}}